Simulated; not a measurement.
{"formula": "NbP2S6", "space_group": "P1", "property": "piezoelectric response", "method": {"name": "r²SCAN+rVV10, from the Berry phases and stresses of strained cells, the Born charges and the vibrations at Γ, at 0 K, with those charges from Berry phases, and with the electronic permittivity in HSE06, in its magnetic order", "program": "dft", "known_error": "In our tests of r²SCAN on three crystals like wurtzite, d₃₃ was 2 to 20% from the measured one, and a soft crystal's coefficients, or those whose electrons' and atoms' parts largely cancel, can be much further off; none of those tests was on a magnet."}, "notes": ["Perturbation theory here doesn't take r²SCAN with spin, so the electronic permittivity, on which k² and g rest in part, is HSE06's. In our tests HSE06's electronic permittivity was 5% below the measured one in MnO, and 7 to 25% below PBEsol+U's in four oxides.", "The coefficients are the independent ones of one domain, in Voigt's notation, with x along a and y in the plane of a and b. e is for a held strain, and d for a free crystal. Both change sign in the inverted crystal.", "The remaining notes are on the crystal's structure and ground state.", "Without a U, the gap in r²SCAN+rVV10 of a compound with moments on an open d shell can be several times too narrow.", "r²SCAN+rVV10 can choose the wrong magnetic order, or give one to a crystal that really has none."], "caution": "The crystal's structure or ground state is in some doubt; see the notes after the results.", "structure": {"cell": {"a": 5.988, "b": 6.06, "c": 7.207, "alpha": 65.69, "beta": 65.79, "gamma": 60.43}, "sites": [["Nb", "1a", 0, 0, 0], ["P", "1a", 0.6274, 0.5848, 0.1709], ["P", "1a", 0.7315, 0.6981, 0.8272], ["S", "1a", 0.0767, 0.3885, 0.7439], ["S", "1a", 0.2592, 0.868, 0.252], ["S", "1a", 0.4226, 0.7434, 0.7506], ["S", "1a", 0.6164, 0.2216, 0.2549], ["S", "1a", 0.7933, 0.033, 0.7456], ["S", "1a", 0.9172, 0.5774, 0.2479]], "relaxed_in": "r²SCAN+rVV10", "starting_structure": "a calculated one from the Alexandria database"}, "values": {"largest_longitudinal_e_C_per_m2": 0.29, "largest_longitudinal_d_pC_per_N": 7.4, "largest_shear_d_pC_per_N": 15.3, "size_of_hydrostatic_d_pC_per_N": 2.4, "largest_longitudinal_g_mV_m_per_N": 50.4, "largest_thickness_coupling_k2_percent": 0.8, "largest_shear_thickness_coupling_k2_percent": 3.2, "largest_clamped_film_e31f_C_per_m2": 0.47, "largest_harvesting_figure_GPa": 1.5, "e_C_per_m2": {"e11": 0.01, "e12": -0.06, "e13": -0.02, "e14": 0.02, "e15": 0.02, "e16": -0.36, "e21": -0.03, "e22": 0.12, "e23": 0.04, "e24": 0.04, "e25": -0.06, "e26": 0.03, "e31": 0.0, "e32": 0.01, "e33": 0.01, "e34": 0.02, "e35": 0.0, "e36": -0.08}, "d_pC_per_N": {"d11": 0.3, "d12": -0.8, "d13": -0.7, "d14": -3.1, "d15": 1.9, "d16": -14.7, "d21": -0.7, "d22": 1.5, "d23": 1.3, "d24": 4.3, "d25": -5.8, "d26": 1.5, "d31": 0.0, "d32": 0.0, "d33": 0.4, "d34": 0.9, "d35": -0.3, "d36": -3.1}}, "ground_state": {"method": "r²SCAN+rVV10", "program": "dft", "energy_above_hull_meV_per_atom": 39, "magnetic_order": "ferromagnetic", "kind_of_order_is_decided_in_this_method": false}, "notes_on_the_results": {"notes": ["Elastic constants, with the atoms free and no field: C₁₁ = 76.7, C₁₂ = 24.3, C₁₃ = 2.3, C₂₂ = 78.8, C₂₃ = 3.9, C₃₃ = 29.8, C₄₄ = 8.8, C₅₅ = 8.4 and C₆₆ = 25.0 GPa, among others.", "The longitudinal e is largest in size along (x, y, z) = (0.83, −0.53, 0.17), at +0.29 C/m². Of that, +0.11 comes from the electrons with the atoms held, and +0.18 from the atoms' shifts, to which the vibration at 122 cm⁻¹ (86% S and 12% Nb, by kinetic energy) gives +0.23.", "A plate's most nearly longitudinal thickness vibration has a coupling k² of up to 0.8%, with the plate's normal along (x, y, z) = (0.67, −0.51, 0.54). Along it, the static permittivity with the cell held is 14.5, and the stiffness against stretching is 49 GPa. A shear thickness vibration's k² is up to 3.2%, with the normal along (x, y, z) = (0.95, 0.00, 0.32). Its motion is along (x, y, z) = (0.00, 1.00, −0.04), with an e of 0.34 C/m² in size and a stiffness at zero field of 21.5 GPa. The static permittivity along that normal is 18.5.", "In a film that its substrate holds in the plane, the transverse coefficient e₃₁,f, which is the charge on its faces for a stretch in the plane, is up to 0.47 C/m² in size, with the film's normal along (x, y, z) = (0.81, −0.53, 0.24). With that normal, e₃₁,f is −0.47 C/m² for a stretch along (x, y, z) = (0.55, 0.83, −0.05), against −0.07 for one across that. Of the −0.47, −0.14 comes from the electrons with the atoms held, and −0.33 from the atoms' shifts, to which the vibration at 109 cm⁻¹ (71% S and 25% Nb, by kinetic energy) gives −0.27. The harvesting figure e₃₁,f²/ε is up to 1.5 GPa, with the normal along (x, y, z) = (0.71, −0.48, 0.52), where e₃₁,f is 0.45 C/m² in size and the film's relative permittivity is 15.1.", "In size, the largest longitudinal d is 7.4 pC/N, along (x, y, z) = (0.77, −0.56, 0.30). The largest voltage coefficient g of a plate with electrodes on its faces, which is d over the free crystal's permittivity, both along its normal, is 50.4 mV m/N, along (x, y, z) = (0.68, −0.60, 0.43). The largest shear coefficient of any cut is 15.3 pC/N in size, with the field along (x, y, z) = (0.98, 0.00, 0.18), and the shear in a plane that contains the field. The hydrostatic coefficient, which is the polarisation that an equal pressure on all sides gives, is 2.4 pC/N in size.", "For comparison, the crystal was relaxed again and calculated wholly in PBEsol, with a U of 3.5 eV on Nb, without dispersion forces. Its volume there is 2.5% larger. Its gap on the k-mesh is then 1.10 eV. That gives a largest longitudinal e of 0.32 C/m² and d of 9.1 pC/N. That relaxation, and any run in PBEsol with phonons or Berry phases, count in this record's times, but not in its values.", "The remaining notes are on the crystal's structure and ground state.", "The crystal's relaxation began in space group R3 with 9 atoms in the primitive cell, and didn't keep that symmetry.", "The magnetic order is undecided, since the lowest states are too close to rank with confidence."]}, "run_times": {"this_property": ["r²SCAN+rVV10 finite-difference Γ-point phonons with their ground state (9 atoms, 210 k-points, spin-polarised): 16 min on 16 vCPUs (Intel Xeon).", "r²SCAN+rVV10 single point with Berry-phase polarisation, 68 runs (9 atoms, spin-polarised): from 8 s (210 k-points) to 68 s (448 k-points) on 16 vCPUs, summing to 27 min.", "HSE06 single point (9 atoms, 48 k-points, spin-polarised): 19 s on 16 vCPUs (AMD EPYC).", "HSE06 DFPT permittivity and Born charges with their ground state (9 atoms, 48 k-points, further k-points of its own for the field's response, spin-polarised): 4.7 min on 32 vCPUs (Intel Xeon).", "PBEsol+U single point, 4 runs (9 atoms, spin-polarised): from 13 s (60 k-points) to 18 s (36 k-points, light settings) on 4 vCPUs (Intel Xeon), summing to 59 s.", "PBEsol+U search for the lowest filling of the orbitals, 2 runs (9 atoms, 12 k-points, spin-polarised, light settings): 8 to 19 s each on 4 vCPUs (Intel Xeon).", "PBEsol+U relaxation, 2 runs (9 atoms, spin-polarised): 17 s (210 k-points, 2 steps) and 21 s (60 k-points, 11 steps) on 16 vCPUs (AMD EPYC).", "PBEsol+U single point with band energies, 3 runs (9 atoms, 210 k-points, spin-polarised): from 16 s (bands at 31 k-points) to 26 s (bands at 200 k-points) on 16 vCPUs, summing to 59 s.", "PBEsol+U DFPT Γ-point phonons, permittivity and Born charges with their ground state (9 atoms, 144 k-points, further k-points of its own for the field's response, spin-polarised): 3.0 min on 16 vCPUs (Intel Xeon).", "PBEsol+U single point with Berry-phase polarisation, 13 runs (9 atoms, 180 k-points, spin-polarised): 7 to 22 s each on 16 vCPUs, summing to 3.1 min.", "Together these used 16 vCPU-hours."]}}